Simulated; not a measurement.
{"formula": "Ga2SbP", "space_group": "I-42d", "property": "point defect", "of": {"defect": "Fe on Ga's site"}, "method": {"name": "r²SCAN supercell at one k-point, searched from several starting structures in PBEsol, corrected for its size, and set against HSE06's band edges", "program": "VASP 6.6.1, with our DFT code for the band edges and the permittivity, and pydefect 0.10.1 for the correction", "known_error": "Twenty-nine levels of Ti to Cu, nearly all in tetrahedral semiconductors, were 0.2 eV from measured ones on average, but both in gaps of over 3.5 eV were 0.8 too high; formation energies were 0.5 eV off for Schottky and Frenkel pairs, nearly all in halides, and a like calculation of neutral oxygen vacancies was 0.8 eV off."}, "notes": ["The remaining notes are on the crystal's structure and ground state.", "The gap in r²SCAN is typically 20 to 30% too narrow, by our tests.", "With spin–orbit coupling a gap in r²SCAN is usually too narrow, so it needn't be nearer the real one than the gap without."], "caution": "Some of these results are doubtful; see the notes after them.", "values": {"host_band_gap_eV": 1.6, "stable_charges": [0, -1, -2], "transition_levels": [{"charges": "0/-1", "above_valence_band_eV": 0.55, "below_conduction_band_eV": 1.05}, {"charges": "-1/-2", "above_valence_band_eV": 1.31, "below_conduction_band_eV": 0.29}], "formation_energy_with_fermi_level_at_valence_band_top_eV": {"+1": 1.49, "0": 1.33, "-1": 1.88, "-2": 3.19, "-3": 5.45}, "formation_energy_with_fermi_level_in_mid_gap_eV": 1.08, "growth_for_these_energies": {"favours_the_defect": "most", "chemical_potentials_from_elements_at_0_K_eV": {"Fe": -0.09, "Ga": -0.24}, "in_equilibrium_with": ["the phases into which the crystal would decompose, in its place", "solid GaP from the Materials Project", "solid FeP from the Materials Project"]}, "unpaired_electrons": {"0": 5, "-1": 4, "-2": 3}, "capture_of_a_carrier": {"charge_before": 0, "captures": "electron", "zero_phonon_line_eV": 1.05, "relaxation_energy_eV": 0.1, "mean_phonon_energy_meV": null, "huang_rhys_factor": null, "classical_barrier_to_nonradiative_capture_eV": null, "emission_peak_if_radiative_eV": 0.96, "emission_width_at_300_K_eV": 0.17}}, "structure": {"cell": {"a": 5.795, "c": 11.494}, "sites": [["Ga", "8d", 0.2872, 0.25, 0.125], ["Sb", "4a", 0, 0, 0], ["P", "4b", 0, 0, 0.5]], "relaxed_in": "r²SCAN", "starting_structure": "a calculated one from the Alexandria database"}, "ground_state": {"method": "r²SCAN", "program": "our DFT code", "energy_above_hull_meV_per_atom": 37, "magnetic_order": "none"}, "notes_on_the_results": {"notes": ["Charges from +1 to −3 were calculated, in a supercell of 48 atoms whose images lie 10.8 Å apart. There, at one mean-value k-point, away from Γ, VASP relaxed 25 defect structures with PBEsol, and then, with r²SCAN, the best at each charge that the defect held. A relaxation stops, often at its first step in the second functional, once it is predicted to gain under 4 meV more in the first or 8 meV in the second, and that gain is counted. One that runs out of steps may have up to 50 meV left. The size correction (after Kumagai and Oba) uses a static permittivity of 14.0.", "Aligned by the mean electrostatic potential, HSE06's valence-band top lies 0.19 eV below r²SCAN's, and its conduction-band bottom 0.19 eV above r²SCAN's, whose gap is 1.21 eV with the supercell's settings. These values leave out spin–orbit coupling, which narrows the ground state's gap by 0.10 eV. Unless it is said below, a deep level stays put while those edges move, so its depth changes by that edge's shift.", "No positive state was found to be stable in the gap (though the crossing (+1/0) lies only 0.15 eV inside the valence band).", "At a charge of −1, with four unpaired electrons and 91% of the atoms' spin on one Fe, it has 2 P at 2.30 Å and 2 Sb at 2.62 Å, where Ga had 2 P at 2.38 Å and 2 Sb at 2.63 Å. At a charge of −2, with three unpaired electrons and 94% of the atoms' spin on one Fe, it has 2 P at 2.28 Å and 2 Sb at 2.57 Å, where Ga had 2 P at 2.38 Å and 2 Sb at 2.63 Å. At a charge of 0, with five unpaired electrons and 83% of the atoms' spin on one Fe, it has 2 P at 2.33 Å and 2 Sb at 2.64 Å, where Ga had 2 P at 2.38 Å and 2 Sb at 2.63 Å.", "These energies put the crystal 37 meV per atom above its competing phases of other formulas, so it is taken as level with them, which narrows the chemical potentials' range or fixes them.", "At a charge of 0 the defect can capture an electron from the conduction-band bottom, which frees 1.05 eV. The atoms then move, by 1.1 amu^½ Å in mass-weighted distance, and give 0.10 eV to phonons, so the emission peaks at 0.96 eV. Of that relaxation, 0.03 eV is the correction for the cell's size, mostly for the ions' polarisation beyond it. The motion and its forces are only those within the cell. They relax too little within the cell for the phonons' energy to be told from noise, but by a classical estimate the band is 0.17 eV wide at half its height at 300 K. As it came, that energy is 23 meV, for a Huang–Rhys factor of 4.2, which is only for information. The two states' parabolas cross 2.3 eV up, which is the classical barrier to capture without light. Any error in HSE06's gap passes into these energies. This isn't the light of a transition within Fe's own d or f shells, which wasn't calculated. With so little relaxation the barrier can't be told from noise either. In our tests in GaN, this method's emission peaks were 0.15 to 0.9 eV too low.", "Where Fe has a partly filled d or f shell, its levels are less sure, since r²SCAN misplaces such a shell. That near the conduction-band bottom, and at so high a charge, (−1/−2) may not lie in the gap at all, given the error of the correction for the cell's size.", "At a charge of +1, where it isn't stable, the last carriers may be the band's own, which only so small a cell holds near the defect. Only the nearest neighbours are listed, so longer bonds may be left out."]}, "run_times": {"this_property": ["Our DFT code, r²SCAN single point (8 atoms, 75 k-points): 10 s on 4 vCPUs (Intel Xeon Platinum 8259CL).", "Our DFT code, HSE06 single point with band energies (8 atoms, 75 k-points, bands at 3 k-points): 62 s on 16 vCPUs (Intel Xeon).", "Our DFT code, r²SCAN single point with band energies (8 atoms, 5×5×5 k-mesh, bands at 4 k-points): 13 s on 4 vCPUs (Intel Xeon Platinum 8259CL).", "Our DFT code, r²SCAN DFPT Γ-point phonons, permittivity and Born charges with their ground state (8 atoms, 147 k-points, 9×9×9 k-mesh for the density and further k-points of its own for the field's response): 66 s on 16 vCPUs (AMD EPYC).", "pydefect, finite-size charge corrections, 29 runs: 2 to 4 s each on 4 vCPUs (Intel Xeon), summing to 84 s.", "Its runs, timed or not, include those on the perfect crystal, and any on an element, but not those behind its hull of competing phases."]}}